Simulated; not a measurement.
{"material": "amorphous Ni₆₀B₄₀", "nominal_atomic_percent": {"B": 40.0, "Ni": 60.0}, "how_its_cells_were_made": "The learned potential PET-MAD-S 1.6 cooled 6 melts of about 100 atoms (starting temperature 2200 to 2300 K) at 60 to 64 K/ps, with its pressure corrected to DFT's, to 45% of their starting temperature, and then to 300 K in a few ps. VASP, in r²SCAN at one k-point, without spin, then relaxed each glass's atoms and volume at 0 K. So fast a quench leaves more disorder than a real glass has, and the composition may really crystallise or unmix.", "cell": "Number 5 of 6. One cell's values scatter about the glass's.", "atoms_in_the_cell": {"B": 40, "Ni": 60}, "structure": {"method": "A learned potential's quench, relaxed in r²SCAN by VASP.", "cubic_cell_side_angstrom": 9.533, "positions_angstrom": {"B": [[1.47, 7.54, 6.62], [0.18, 8.09, 0.88], [1.14, 0.92, 7.82], [7.07, 7.53, 8.56], [6.37, 3.59, 7.79], [8.09, 8.37, 7.49], [7.22, 3.28, 4.55], [2.32, 5.52, 4.7], [2.92, 0.94, 8.58], [0.71, 3.74, 2.95], [4.26, 7.51, 9.16], [1.09, 1.3, 4.64], [8.0, 1.39, 0.47], [8.46, 6.32, 4.21], [9.23, 7.81, 3.77], [5.06, 0.42, 4.24], [8.2, 4.66, 0.96], [3.96, 3.21, 6.01], [0.91, 6.66, 0.03], [6.25, 0.75, 2.97], [3.34, 1.95, 3.01], [2.71, 0.22, 2.0], [5.73, 7.15, 2.63], [6.63, 8.8, 2.03], [5.93, 4.21, 3.68], [7.38, 9.07, 5.9], [2.76, 8.1, 2.81], [1.23, 2.64, 0.82], [5.26, 4.21, 9.32], [2.95, 8.36, 5.64], [5.13, 2.81, 1.01], [4.86, 5.56, 3.03], [2.17, 5.86, 1.07], [4.65, 6.74, 7.61], [2.18, 4.59, 8.23], [0.07, 4.12, 6.54], [8.17, 6.5, 7.57], [5.11, 6.03, 6.05], [4.49, 0.54, 7.71], [7.28, 1.88, 8.08]], "Ni": [[4.23, 4.56, 7.56], [6.5, 8.53, 4.15], [0.76, 4.57, 0.28], [4.8, 2.36, 4.41], [0.5, 8.3, 8.26], [8.96, 2.93, 1.59], [1.6, 7.37, 4.45], [3.09, 6.48, 6.28], [0.75, 2.27, 6.34], [7.97, 2.91, 6.41], [3.15, 1.48, 6.52], [8.11, 5.33, 5.92], [6.98, 3.15, 0.16], [0.48, 6.35, 2.18], [2.01, 2.69, 8.52], [4.09, 4.81, 4.76], [6.35, 6.09, 4.33], [4.61, 8.97, 2.48], [7.81, 7.24, 2.45], [1.32, 1.69, 2.62], [4.21, 9.41, 0.09], [3.33, 4.3, 0.37], [9.03, 0.09, 4.55], [6.13, 0.94, 0.92], [4.06, 7.22, 4.11], [2.29, 8.02, 0.8], [9.06, 7.55, 5.86], [6.64, 2.67, 2.6], [0.87, 8.84, 2.58], [1.19, 0.6, 0.32], [6.96, 1.26, 4.8], [4.33, 3.66, 2.51], [6.41, 9.53, 7.96], [0.51, 4.91, 4.55], [8.18, 0.59, 2.33], [6.51, 7.34, 6.53], [6.19, 5.14, 1.48], [8.33, 4.47, 8.23], [3.17, 1.93, 1.08], [1.31, 9.44, 6.08], [8.63, 0.66, 7.03], [5.97, 7.66, 0.59], [6.21, 5.71, 8.39], [2.35, 4.94, 2.82], [4.56, 2.3, 8.74], [2.11, 4.24, 6.33], [3.04, 8.59, 7.68], [2.95, 0.28, 4.16], [0.65, 5.9, 7.49], [8.09, 8.93, 0.18], [9.21, 2.25, 8.75], [8.47, 6.46, 0.14], [4.0, 6.52, 1.54], [8.08, 4.68, 3.1], [5.99, 4.16, 5.9], [4.8, 9.07, 5.95], [9.08, 2.58, 4.1], [5.65, 1.93, 6.72], [2.73, 6.39, 8.68], [2.33, 2.92, 4.4]]}}, "density": {"method": "The volume that VASP's r²SCAN gave after the learned potential's quench.", "known_error": "Against 31 measured amorphous metals it was 3% high on average, and its root-mean-square error in a change was 9%.", "g_per_cm3": 7.58}, "resistivity": {"method": "Calculated by the Kubo–Greenwood formula, in r²SCAN without spin, by our plane-wave PAW DFT code, at 500 eV on a shifted 3×3×3 mesh. The formula's delta function is broadened to a half-width of 0.1 eV at 1/e of its height. The conductivity is averaged over the axes. The structure is VASP's relaxed one, with no thermal motion, so the temperature enters only by the Fermi function. Spin–orbit coupling, localisation beyond the cell, and a real sample's impurities, voids and surfaces are left out.", "known_error": "It narrowly missed our bar on 93 measured amorphous metals with under 40% of Mn, Fe and Co. It was about 10% low on average, and the root-mean-square error of the logarithm was 26% (32% among films), against 53% for one constant. By a split made afterwards, the 71 that are based on transition metals give 21% against 28%, with 83% of clearly different pairs in the right order, where our bar is 85%. All ten that measure over 300 µΩ cm came out at 0.4 to 0.7 of that. Only one of the 93 held nitrogen, and none was a boride or phosphide of an early transition metal.", "at_300_k_microohm_cm": 172.0, "at_other_broadenings_microohm_cm": {"0.05 eV": 190.0, "0.2 eV": 166.0, "0.4 eV": 170.0}, "notes_on_the_results": {"cautions": ["Among the checked alloys that were calculated at 100 to 200 µΩ cm, one constant did as well as this method (22%), so a small difference from another such alloy may not be real."]}}, "density_of_states": {"method": "Our sums over the same levels, in r²SCAN without spin, by our plane-wave PAW DFT code, each broadened by exp(−x²/s²) with s = 0.15 eV, and counting both spins.", "known_error": "It wasn't checked against measurements. A measured Sommerfeld coefficient is larger than the bare one, by the electrons' coupling to vibrations and spins.", "at_the_fermi_level_per_ev_and_atom": 0.39}, "run_times": ["r²SCAN ground state and Kubo–Greenwood sums in our DFT code (100 atoms): 144 s on 16 vCPUs (AMD EPYC)."]}